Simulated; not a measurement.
{"formula": "KGdW2O8", "space_group": "C2/c", "property": "electronic permittivity and Born charges", "method": {"name": "HSE06 perturbation theory, with the ions held, on the structure from r²SCAN, in its magnetic order", "program": "dft", "known_error": "In our tests of HSE06 on 15 magnetic insulators, beside four in which it gave no value or didn't finish, the electronic permittivity was typically 6% from the measured one, and no crystal's mean error was much over 10%, except in two compounds of Eu, whose values were 20 and 51% too high."}, "notes": ["The indices and the reflectance, at normal incidence, hold well below the gap and above the vibrations, and the polarisability is by Clausius and Mossotti's relation. A single permittivity is a mean over directions, and the single index and the reflectance follow from the mean electronic permittivity. The principal indices are listed lowest first, and the birefringence is their spread.", "Tensors have x along a and y in the plane of a and b, and a Born tensor is that of the atom at its site's listed position, with a row for each direction of the field. An element's sites are numbered in the structure's order.", "The structure's stability wasn't tested in HSE06.", "The values leave out spin–orbit coupling.", "The remaining notes are on the crystal's structure and ground state.", "In a wide-gap oxide of Ti, V, Nb, Ta, Mo or W, the gap in r²SCAN is typically 0 to 15% below the measured edge of absorption, by our tests.", "r²SCAN can choose the wrong magnetic order, or give one to a crystal that really has none."], "caution": "The crystal's structure or ground state is in some doubt; see the notes after the results.", "values": {"electronic_permittivity": 3.86, "refractive_index": 1.96, "principal_refractive_indices": [1.934, 1.969, 1.99], "birefringence": 0.056, "reflectance_below_the_gap": 0.106, "electronic_polarisability_Å3_per_formula_unit": 18.8, "electronic_permittivity_tensor": [[3.93, 0, -0.04], [0, 3.74, 0], [-0.04, 0, 3.91]], "born_charges_e": [{"site": "K", "mean": 1.26, "tensor": [[1.15, 0, 0.08], [0, 1.42, 0], [0.09, 0, 1.21]]}, {"site": "Gd", "mean": 4.72, "tensor": [[4.48, 0, -0.15], [0, 5.43, 0], [-0.01, 0, 4.27]]}, {"site": "W", "mean": 5.79, "tensor": [[6.23, 0.2, -0.25], [-0.52, 5.01, 0.53], [-0.26, 0.28, 6.11]]}, {"site": "O1", "mean": -2.4, "tensor": [[-1.88, 0.32, -0.72], [0.4, -2.35, -0.78], [-0.56, -0.81, -2.98]]}, {"site": "O2", "mean": -2.17, "tensor": [[-3.49, 1.58, -0.35], [1.51, -1.85, 0.21], [-0.4, 0.33, -1.17]]}, {"site": "O3", "mean": -2.01, "tensor": [[-2.34, -0.54, 1.6], [-0.26, -1.13, 0.27], [1.46, 0.54, -2.55]]}, {"site": "O4", "mean": -2.2, "tensor": [[-1.33, 0.25, -0.24], [0.04, -3.11, 1.22], [-0.27, 1.38, -2.15]]}]}, "measured": ["Measured: refractive index 2.02 (at 800 nm)."], "structure": {"cell": {"a": 10.718, "b": 10.46, "c": 7.593, "beta": 130.83}, "sites": [["K", "4e", 0, 0.2009, 0.25], ["Gd", "4e", 0, 0.7725, 0.25], ["W", "8f", 0.1954, 0.4993, 0.2361], ["O", "8f", 0.0241, 0.3928, 0.9729], ["O", "8f", 0.1274, 0.0796, 0.6875], ["O", "8f", 0.1904, 0.4256, 0.4428], ["O", "8f", 0.2277, 0.1568, 0.1293]], "relaxed_in": "r²SCAN", "starting_structure": "a measured one from the Crystallography Open Database"}, "ground_state": {"method": "r²SCAN", "program": "dft", "energy_above_hull_meV_per_atom": 0, "magnetic_order": "antiferromagnetic", "kind_of_order_is_decided_in_this_method": false}, "notes_on_the_results": {"notes": ["The remaining notes are on the crystal's structure and ground state.", "The magnetic order is undecided, since the lowest states are too close to rank with confidence.", "The gap depends on the order: in r²SCAN and on the same k-points, another state, with a net moment of 7.0 μB per formula unit, has a gap that is 0.06 eV narrower."]}, "run_times": {"this_property": ["HSE06 single point (24 atoms, 2×2×2 k-mesh, spin-polarised): 27 s on 16 vCPUs (AMD EPYC).", "HSE06 DFPT permittivity and Born charges with their ground state (24 atoms, 2×2×2 k-mesh, further k-points of its own for the field's response, spin-polarised): 6.3 min on 16 vCPUs (AMD EPYC).", "Together these used 1.8 vCPU-hours."]}}